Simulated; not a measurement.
{"material": "amorphous Si₀.₆La₀.₄O₁.₈ on InGaAs₂", "family": "amorphous insulators on silicon, germanium and other cubic channels", "design": {"channel": "InGaAs2", "host": "Si", "guest": "La", "share": 0.4, "nitrogen": 0}, "what": "one periodic stack of amorphous Si₀.₆La₀.₄O₁.₈ and InGaAs₂(001), with two interfaces", "formula": "Ga24In24La20As40O102Si30", "method": "A stack is periodic, with two abrupt interfaces on InGaAs₂(001), and has no native oxide, interlayer, hydrogen or fixed charge. Both of the channel's faces end in Ga and In. The insulator has just enough extra anions to take the electrons of the faces' cut bonds. The channel is an unstrained, ordered cell of eight atoms, and not a random alloy. The insulator was melted and quenched between the faces by the learned potential PET-MAD, with every mass set to 25 u, under restraints that keep the channel whole, its back bonds free of anions, the anions apart and the film unpolarised. Then r²SCAN relaxed it for up to about eight steps at one k-point, with the channel's inner planes held, and lined up the two sides by the potentials at their atoms. The insulator's edges are medians over 6 cells of the glass alone, which PET-MAD quenched and r²SCAN relaxed. They are from PBE0 with 1/ε∞ of exact exchange, in one snapshot of PET-MAD's zero-point and 300 K vibrations. The channel's edges are HSE06's at r²SCAN's lattice, with the valence edge raised as spin–orbit coupling raises r²SCAN's. The code is our DFT code, but for the channel's lattice and spin–orbit shift and the glass's ε∞, which are VASP's.", "check_against_measurements": {"summary": "This method failed its check, against internal photoemission from one group on 12 channels and photoemission from seven groups on silicon. Between channels, a change in the insulator's conduction edge over the channel's valence edge was 0.68 eV off (root mean square), where 0.5 was allowed and predicting no change gives 0.70. A change of insulator was 0.69 eV off for electrons, against 0.64, and 0.87 for holes, against 0.92. Without silica, both were about twice as far off as predicting no change. Against internal photoemission, the conduction edges of insulators other than silica lay 0.5 eV too low on silicon, on average, and 0.5 eV too high on germanium. Barriers for holes were 0.7 eV too high on average, and Al₂O₃'s and HfO₂'s on silicon 0.9 to 2.3 eV too high. Nine of the alloy channels weren't compared, SiGe among them. The channel's gap, which the barrier for electrons subtracts, is unchecked, as are the density, the permittivity and the bonds.", "properties": {}}, "caveats": ["The potential feels no long-range field, and it sets where the ions near the interface end up, and so the interface's dipole. Melting eight pairs again in r²SCAN moved their mean barriers by up to 0.7 eV, and the standard errors leave that out.", "A stack has a gap if r²SCAN gives it over 0.3 eV at its one k-point. The others are averaged in, and the mean is unsound if they are the majority.", "By our own rule, a cell is partly crystallised if its cations' strongest Bragg peak is over half a perfect crystal's. Glassy ones have 0.15 to 0.4 of it, and some lie between.", "The hybrid's gaps of these glasses can miss those of real films by about 2 eV either way. Silica's is 9.9 eV against a measured 8.9 (Afanas'ev and Stesmans, 2000)."], "this_stack": {"electron_barrier_ev": 4.327, "hole_barrier_ev": 2.507, "r2scan_gap_at_one_k_point_ev": 1.543}, "mean_of_all_stacks": {"electron_barrier_ev": 3.786, "hole_barrier_ev": 3.048, "percent_with_a_gap": 100.0}, "partly_crystallised": false, "strongest_bragg_peak_of_the_cations": 0.166, "mean_atom_of_the_channel_faces": {"bonds_to_insulator_anions": 2.0, "bonds_to_insulator_cations": 0.125, "bonds_along_the_face": 0.0, "share_with_under_four_bonds": 0.125}, "largest_force_left_ev_angstrom": 0.365, "quench_ps": 14.1, "structure_from_learned_potential": {"lattice_angstrom": [[11.782, 0.0, 0.0], [0.0, 11.782, 0.0], [0.0, 0.0, 32.67]], "sites_fractional": [["Ga", 0.9974, 0.0078, 0.4431], ["In", 0.2863, 0.3321, 0.4738], ["Ga", 0.9758, 0.4806, 0.4526], ["In", 0.2534, 0.7454, 0.4447], ["Ga", 0.5272, 0.0314, 0.4454], ["In", 0.6867, 0.1956, 0.4502], ["Ga", 0.5085, 0.5008, 0.4377], ["In", 0.7757, 0.7791, 0.4484], ["As", 0.1226, 0.3722, 0.4127], ["As", 0.3771, 0.1488, 0.4118], ["As", 0.1182, 0.8777, 0.4036], ["As", 0.3888, 0.6321, 0.3985], ["As", 0.6228, 0.3638, 0.4009], ["As", 0.8756, 0.137, 0.4063], ["As", 0.6229, 0.8817, 0.4035], ["As", 0.8907, 0.6293, 0.4065], ["Ga", 0.005, 0.2529, 0.3636], ["In", 0.2604, 0.0125, 0.3631], ["Ga", 0.0033, 0.7501, 0.36], ["In", 0.2445, 0.4969, 0.362], ["Ga", 0.4953, 0.2483, 0.3605], ["In", 0.7564, 0.0062, 0.3591], ["Ga", 0.5078, 0.7554, 0.3588], ["In", 0.7532, 0.5031, 0.3615], ["As", 0.1151, 0.125, 0.3155], ["As", 0.385, 0.375, 0.3155], ["As", 0.1151, 0.625, 0.3155], ["As", 0.385, 0.875, 0.3155], ["As", 0.6151, 0.125, 0.3155], ["As", 0.885, 0.375, 0.3155], ["As", 0.6151, 0.625, 0.3155], ["As", 0.885, 0.875, 0.3155], ["Ga", 0.0, 0.0, 0.2705], ["In", 0.25, 0.25, 0.2705], ["Ga", 0.0, 0.5, 0.2705], ["In", 0.25, 0.75, 0.2705], ["Ga", 0.5, 0.0, 0.2705], ["In", 0.75, 0.25, 0.2705], ["Ga", 0.5, 0.5, 0.2705], ["In", 0.75, 0.75, 0.2705], ["As", 0.1151, 0.375, 0.2254], ["As", 0.385, 0.125, 0.2254], ["As", 0.1151, 0.875, 0.2254], ["As", 0.385, 0.625, 0.2254], ["As", 0.6151, 0.375, 0.2254], ["As", 0.885, 0.125, 0.2254], ["As", 0.6151, 0.875, 0.2254], ["As", 0.885, 0.625, 0.2254], ["Ga", 0.0, 0.25, 0.1803], ["In", 0.25, 0.0, 0.1803], ["Ga", 0.0, 0.75, 0.1803], ["In", 0.25, 0.5, 0.1803], ["Ga", 0.5, 0.25, 0.1803], ["In", 0.75, 0.0, 0.1803], ["Ga", 0.5, 0.75, 0.1803], ["In", 0.75, 0.5, 0.1803], ["As", 0.1151, 0.125, 0.1352], ["As", 0.385, 0.375, 0.1352], ["As", 0.1151, 0.625, 0.1352], ["As", 0.385, 0.875, 0.1352], ["As", 0.6151, 0.125, 0.1352], ["As", 0.885, 0.375, 0.1352], ["As", 0.6151, 0.625, 0.1352], ["As", 0.885, 0.875, 0.1352], ["Ga", 0.0005, 0.0002, 0.0912], ["In", 0.2525, 0.2472, 0.0886], ["Ga", 0.0066, 0.495, 0.0899], ["In", 0.256, 0.7433, 0.0902], ["Ga", 0.4971, 0.9988, 0.0884], ["In", 0.7562, 0.2467, 0.0906], ["Ga", 0.5074, 0.4916, 0.0932], ["In", 0.7404, 0.7593, 0.0901], ["As", 0.1272, 0.3762, 0.0409], ["As", 0.3836, 0.1196, 0.0402], ["As", 0.1235, 0.8772, 0.0451], ["As", 0.3991, 0.615, 0.0493], ["As", 0.6179, 0.3693, 0.0462], ["As", 0.8871, 0.1209, 0.045], ["As", 0.6116, 0.8836, 0.0398], ["As", 0.873, 0.6159, 0.0497], ["Ga", 0.0124, 0.2358, 0.0016], ["In", 0.2345, 0.0095, 0.9934], ["Ga", 0.9601, 0.7773, 0.0202], ["In", 0.3027, 0.4706, 0.0012], ["Ga", 0.5124, 0.2435, 0.9979], ["In", 0.7316, 0.0335, 0.9957], ["Ga", 0.5125, 0.729, 0.0013], ["In", 0.7189, 0.5201, 0.0018], ["O", 0.4575, 0.4645, 0.8449], ["O", 0.7938, 0.4862, 0.9434], ["O", 0.1029, 0.0168, 0.7889], ["O", 0.3536, 0.234, 0.5228], ["La", 0.3634, 0.4471, 0.6532], ["La", 0.7188, 0.1763, 0.8989], ["La", 0.5451, 0.3539, 0.5451], ["Si", 0.7469, 0.9302, 0.5938], ["O", 0.6658, 0.3704, 0.8419], ["O", 0.992, 0.4288, 0.904], ["O", 0.9735, 0.7939, 0.5429], ["O", 0.3155, 0.0897, 0.5841], ["O", 0.1543, 0.158, 0.7302], ["O", 0.9915, 0.8125, 0.8318], ["O", 0.6851, 0.0636, 0.7644], ["La", 0.4357, 0.669, 0.8307], ["O", 0.1022, 0.1375, 0.9705], ["Si", 0.7508, 0.0553, 0.7184], ["O", 0.5094, 0.7307, 0.514], ["O", 0.3886, 0.7634, 0.9692], ["O", 0.7051, 0.1669, 0.6938], ["Si", 0.2504, 0.7547, 0.7767], ["O", 0.7251, 0.705, 0.7563], ["O", 0.7371, 0.5752, 0.6201], ["Si", 0.9124, 0.9078, 0.5276], ["O", 0.4654, 0.4193, 0.7245], ["O", 0.8787, 0.2518, 0.8704], ["O", 0.0823, 0.0908, 0.8848], ["Si", 0.5281, 0.349, 0.8373], ["O", 0.3151, 0.0205, 0.7554], ["O", 0.4096, 0.9506, 0.6368], ["O", 0.3006, 0.8211, 0.5], ["O", 0.9402, 0.8094, 0.6932], ["O", 0.7481, 0.8785, 0.8031], ["Si", 0.0425, 0.1307, 0.5228], ["O", 0.8186, 0.0198, 0.938], ["O", 0.2441, 0.0208, 0.9308], ["La", 0.7587, 0.7507, 0.6754], ["Si", 0.4871, 0.8789, 0.6036], ["O", 0.215, 0.3253, 0.6793], ["O", 0.6178, 0.6414, 0.9739], ["O", 0.3151, 0.7986, 0.7356], ["O", 0.2814, 0.8201, 0.8189], ["O", 0.1181, 0.7427, 0.7631], ["Si", 0.8676, 0.886, 0.9374], ["Si", 0.8094, 0.5961, 0.762], ["Si", 0.4321, 0.8446, 0.5143], ["O", 0.503, 0.2651, 0.8751], ["O", 0.8896, 0.652, 0.8767], ["La", 0.9598, 0.879, 0.7625], ["O", 0.8045, 0.0297, 0.6204], ["Si", 0.1281, 0.6036, 0.5965], ["O", 0.9005, 0.9128, 0.4768], ["Si", 0.1827, 0.0251, 0.7482], ["O", 0.6385, 0.5427, 0.5345], ["O", 0.623, 0.1637, 0.9687], ["O", 0.8444, 0.385, 0.559], ["Si", 0.4804, 0.6954, 0.6649], ["O", 0.0639, 0.3358, 0.8314], ["O", 0.4524, 0.6611, 0.9006], ["O", 0.9858, 0.392, 0.7478], ["Si", 0.9634, 0.6789, 0.8365], ["La", 0.1602, 0.7365, 0.6893], ["La", 0.6523, 0.3311, 0.7271], ["O", 0.0082, 0.5414, 0.5925], ["Si", 0.1428, 0.5478, 0.5093], ["O", 0.7639, 0.814, 0.9183], ["O", 0.6263, 0.2393, 0.5875], ["O", 0.184, 0.4195, 0.5165], ["O", 0.0105, 0.0041, 0.543], ["Si", 0.2955, 0.0293, 0.6282], ["O", 0.6758, 0.3928, 0.6624], ["O", 0.9935, 0.8496, 0.921], ["Si", 0.9719, 0.4721, 0.7073], ["La", 0.3544, 0.3744, 0.9046], ["O", 0.1223, 0.9441, 0.714], ["O", 0.082, 0.5557, 0.7085], ["O", 0.0861, 0.0961, 0.4776], ["O", 0.002, 0.5348, 0.9701], ["O", 0.7314, 0.4916, 0.7786], ["Si", 0.9251, 0.4385, 0.9488], ["O", 0.2855, 0.5604, 0.9433], ["O", 0.1978, 0.5969, 0.468], ["O", 0.2072, 0.5189, 0.6217], ["O", 0.1821, 0.953, 0.6235], ["O", 0.2395, 0.7503, 0.9072], ["O", 0.5363, 0.8116, 0.7858], ["O", 0.7909, 0.9435, 0.5461], ["Si", 0.7449, 0.0201, 0.808], ["Si", 0.3975, 0.3399, 0.7569], ["Si", 0.2781, 0.2108, 0.5631], ["O", 0.1411, 0.1894, 0.5505], ["Si", 0.7722, 0.391, 0.8112], ["O", 0.7372, 0.7217, 0.5064], ["O", 0.439, 0.4188, 0.4776], ["O", 0.7101, 0.9341, 0.7016], ["La", 0.6998, 0.648, 0.9032], ["O", 0.3725, 0.2285, 0.727], ["O", 0.8778, 0.0475, 0.8064], ["Si", 0.6181, 0.6472, 0.5042], ["O", 0.5027, 0.3032, 0.7899], ["O", 0.0813, 0.6087, 0.8442], ["Si", 0.3451, 0.6882, 0.9305], ["O", 0.7913, 0.2839, 0.782], ["O", 0.5013, 0.7491, 0.6186], ["O", 0.3535, 0.6485, 0.6686], ["O", 0.4173, 0.3503, 0.9718], ["O", 0.4853, 0.9489, 0.4901], ["La", 0.1659, 0.8482, 0.5598], ["O", 0.2944, 0.6229, 0.7846], ["O", 0.1755, 0.6309, 0.549], ["O", 0.6072, 0.9375, 0.5942], ["O", 0.5685, 0.5873, 0.67], ["O", 0.7144, 0.2695, 0.5067], ["O", 0.6497, 0.6834, 0.8332], ["Si", 0.6316, 0.5024, 0.6364], ["O", 0.2854, 0.3774, 0.7796], ["La", 0.0777, 0.3465, 0.6174], ["O", 0.6091, 0.6092, 0.4565], ["O", 0.8687, 0.8583, 0.9876], ["O", 0.8559, 0.5604, 0.7172], ["O", 0.2849, 0.3083, 0.5969], ["La", 0.7768, 0.2378, 0.623], ["O", 0.536, 0.788, 0.694], ["Si", 0.8426, 0.3168, 0.5162], ["O", 0.9147, 0.3135, 0.9684], ["O", 0.9875, 0.18, 0.6309], ["O", 0.9103, 0.6397, 0.7914], ["La", 0.0684, 0.6462, 0.9176], ["Si", 0.663, 0.7723, 0.7961], ["La", 0.8407, 0.5994, 0.5603], ["O", 0.0049, 0.5545, 0.5022], ["O", 0.287, 0.1145, 0.6666], ["O", 0.788, 0.8069, 0.6094], ["La", 0.4718, 0.9308, 0.7336], ["O", 0.6774, 0.0622, 0.8472], ["O", 0.9446, 0.4038, 0.6665], ["Si", 0.1582, 0.1316, 0.9225], ["Si", 0.2552, 0.2109, 0.7009], ["La", 0.1342, 0.4981, 0.7839], ["O", 0.1283, 0.7308, 0.6152], ["O", 0.8743, 0.3803, 0.4736], ["La", 0.1403, 0.9141, 0.8656], ["O", 0.929, 0.2064, 0.5228], ["O", 0.2217, 0.2506, 0.9146], ["O", 0.5257, 0.4628, 0.6079], ["O", 0.4065, 0.8746, 0.5629], ["Si", 0.9601, 0.359, 0.8623], ["La", 0.9874, 0.0071, 0.6565], ["O", 0.8753, 0.446, 0.836], ["O", 0.8897, 0.0615, 0.7219], ["La", 0.984, 0.1988, 0.7828]]}, "structure_after_r2scan": {"lattice_angstrom": [[11.782, 0.0, 0.0], [0.0, 11.782, 0.0], [0.0, 0.0, 32.67]], "sites_fractional": [["Ga", 0.9867, 0.9971, 0.4449], ["In", 0.2681, 0.3283, 0.4778], ["Ga", 0.9607, 0.4702, 0.4522], ["In", 0.2356, 0.7278, 0.4462], ["Ga", 0.4794, 0.9874, 0.4392], ["In", 0.7322, 0.2492, 0.4423], ["Ga", 0.4886, 0.4974, 0.4395], ["In", 0.7662, 0.7659, 0.4513], ["As", 0.113, 0.3631, 0.4138], ["As", 0.3712, 0.1428, 0.4127], ["As", 0.1102, 0.871, 0.4054], ["As", 0.3769, 0.6281, 0.3985], ["As", 0.6032, 0.3698, 0.3978], ["As", 0.8752, 0.1238, 0.4026], ["As", 0.6164, 0.8682, 0.4041], ["As", 0.8835, 0.624, 0.407], ["Ga", 0.0033, 0.2498, 0.362], ["In", 0.253, 0.0048, 0.3633], ["Ga", 0.998, 0.746, 0.36], ["In", 0.236, 0.489, 0.3622], ["Ga", 0.4886, 0.2375, 0.3588], ["In", 0.7451, 0.9964, 0.3584], ["Ga", 0.4999, 0.7484, 0.3583], ["In", 0.7489, 0.501, 0.3605], ["As", 0.1151, 0.125, 0.3155], ["As", 0.385, 0.375, 0.3155], ["As", 0.1151, 0.625, 0.3155], ["As", 0.385, 0.875, 0.3155], ["As", 0.6151, 0.125, 0.3155], ["As", 0.885, 0.375, 0.3155], ["As", 0.6151, 0.625, 0.3155], ["As", 0.885, 0.875, 0.3155], ["Ga", 0.0, 0.0, 0.2705], ["In", 0.25, 0.25, 0.2705], ["Ga", 0.0, 0.5, 0.2705], ["In", 0.25, 0.75, 0.2705], ["Ga", 0.5, 0.0, 0.2705], ["In", 0.75, 0.25, 0.2705], ["Ga", 0.5, 0.5, 0.2705], ["In", 0.75, 0.75, 0.2705], ["As", 0.1151, 0.375, 0.2254], ["As", 0.385, 0.125, 0.2254], ["As", 0.1151, 0.875, 0.2254], ["As", 0.385, 0.625, 0.2254], ["As", 0.6151, 0.375, 0.2254], ["As", 0.885, 0.125, 0.2254], ["As", 0.6151, 0.875, 0.2254], ["As", 0.885, 0.625, 0.2254], ["Ga", 0.0, 0.25, 0.1803], ["In", 0.25, 0.0, 0.1803], ["Ga", 0.0, 0.75, 0.1803], ["In", 0.25, 0.5, 0.1803], ["Ga", 0.5, 0.25, 0.1803], ["In", 0.75, 0.0, 0.1803], ["Ga", 0.5, 0.75, 0.1803], ["In", 0.75, 0.5, 0.1803], ["As", 0.1151, 0.125, 0.1352], ["As", 0.385, 0.375, 0.1352], ["As", 0.1151, 0.625, 0.1352], ["As", 0.385, 0.875, 0.1352], ["As", 0.6151, 0.125, 0.1352], ["As", 0.885, 0.375, 0.1352], ["As", 0.6151, 0.625, 0.1352], ["As", 0.885, 0.875, 0.1352], ["Ga", 0.9995, 0.0002, 0.0909], ["In", 0.251, 0.2482, 0.089], ["Ga", 0.0047, 0.4959, 0.0901], ["In", 0.2523, 0.7468, 0.0906], ["Ga", 0.4973, 0.9982, 0.0887], ["In", 0.7551, 0.2478, 0.0908], ["Ga", 0.5057, 0.4933, 0.0935], ["In", 0.74, 0.7591, 0.0898], ["As", 0.1211, 0.3749, 0.0425], ["As", 0.3802, 0.1177, 0.0422], ["As", 0.1215, 0.8779, 0.0446], ["As", 0.3936, 0.6164, 0.0512], ["As", 0.615, 0.3704, 0.0476], ["As", 0.8826, 0.1184, 0.0461], ["As", 0.6077, 0.8821, 0.0404], ["As", 0.8729, 0.6165, 0.0495], ["Ga", 0.0062, 0.2348, 0.0033], ["In", 0.2327, 0.0113, 0.9938], ["Ga", 0.9578, 0.7788, 0.0196], ["In", 0.2941, 0.4715, 0.0047], ["Ga", 0.5056, 0.2451, 0.001], ["In", 0.726, 0.0341, 0.9968], ["Ga", 0.5037, 0.7293, 0.0022], ["In", 0.715, 0.5218, 0.0036], ["O", 0.4254, 0.4535, 0.8461], ["O", 0.7805, 0.4818, 0.9454], ["O", 0.0791, 0.0028, 0.7901], ["O", 0.3363, 0.2245, 0.5244], ["La", 0.3409, 0.4317, 0.6532], ["La", 0.6881, 0.1624, 0.8985], ["La", 0.5346, 0.3375, 0.5456], ["Si", 0.7282, 0.9121, 0.5942], ["O", 0.6333, 0.359, 0.8426], ["O", 0.9732, 0.4191, 0.9044], ["O", 0.9528, 0.783, 0.5422], ["O", 0.3039, 0.0795, 0.5858], ["O", 0.1281, 0.1404, 0.73], ["O", 0.9722, 0.8002, 0.8327], ["O", 0.6591, 0.0501, 0.7647], ["La", 0.4084, 0.6644, 0.8342], ["O", 0.0943, 0.1329, 0.9735], ["Si", 0.7221, 0.0383, 0.7184], ["O", 0.489, 0.715, 0.5157], ["O", 0.3787, 0.7635, 0.9704], ["O", 0.6775, 0.1511, 0.6943], ["Si", 0.2254, 0.7388, 0.7774], ["O", 0.6989, 0.6919, 0.7575], ["O", 0.7113, 0.5593, 0.6234], ["Si", 0.8937, 0.8986, 0.528], ["O", 0.4359, 0.4026, 0.7249], ["O", 0.8499, 0.2429, 0.8771], ["O", 0.0696, 0.0869, 0.8878], ["Si", 0.4959, 0.3378, 0.838], ["O", 0.2903, 0.0043, 0.7557], ["O", 0.392, 0.936, 0.6381], ["O", 0.2794, 0.8046, 0.5015], ["O", 0.9102, 0.7981, 0.6941], ["O", 0.7251, 0.8654, 0.8033], ["Si", 0.0278, 0.12, 0.5249], ["O", 0.8045, 0.0151, 0.9388], ["O", 0.2404, 0.0276, 0.9319], ["La", 0.7321, 0.7365, 0.6762], ["Si", 0.4684, 0.8633, 0.6048], ["O", 0.1902, 0.3084, 0.6797], ["O", 0.6085, 0.6386, 0.9769], ["O", 0.288, 0.7818, 0.7359], ["O", 0.2541, 0.8096, 0.8188], ["O", 0.0929, 0.7219, 0.7642], ["Si", 0.8546, 0.882, 0.9396], ["Si", 0.7824, 0.5824, 0.7632], ["Si", 0.4104, 0.8272, 0.5157], ["O", 0.4727, 0.2554, 0.8767], ["O", 0.8707, 0.6448, 0.8784], ["La", 0.9342, 0.8645, 0.7635], ["O", 0.7852, 0.0071, 0.6231], ["Si", 0.1019, 0.5894, 0.5979], ["O", 0.8835, 0.906, 0.4771], ["Si", 0.158, 0.0092, 0.7491], ["O", 0.6222, 0.5307, 0.5344], ["O", 0.6121, 0.1624, 0.9717], ["O", 0.8164, 0.3769, 0.5591], ["Si", 0.4546, 0.6777, 0.6661], ["O", 0.0277, 0.321, 0.8311], ["O", 0.4415, 0.6463, 0.9045], ["O", 0.9545, 0.3789, 0.7482], ["Si", 0.9418, 0.667, 0.8372], ["La", 0.1354, 0.7191, 0.6904], ["La", 0.6214, 0.3121, 0.7294], ["O", 0.9826, 0.5271, 0.5931], ["Si", 0.1205, 0.5337, 0.5111], ["O", 0.7495, 0.8068, 0.9239], ["O", 0.6163, 0.222, 0.586], ["O", 0.159, 0.4052, 0.5197], ["O", 0.9922, 0.9934, 0.5435], ["Si", 0.2783, 0.0145, 0.6286], ["O", 0.6506, 0.3742, 0.6649], ["O", 0.9798, 0.8442, 0.9228], ["Si", 0.9415, 0.4579, 0.7075], ["La", 0.3386, 0.3741, 0.9088], ["O", 0.0963, 0.9262, 0.7157], ["O", 0.0521, 0.5411, 0.7087], ["O", 0.0689, 0.0908, 0.479], ["O", 0.9905, 0.5342, 0.9694], ["O", 0.7038, 0.4789, 0.78], ["Si", 0.9124, 0.4355, 0.9496], ["O", 0.2713, 0.5604, 0.9482], ["O", 0.1816, 0.5798, 0.4703], ["O", 0.1797, 0.5059, 0.624], ["O", 0.1655, 0.9386, 0.6227], ["O", 0.2324, 0.7425, 0.9068], ["O", 0.5109, 0.801, 0.7878], ["O", 0.7727, 0.9335, 0.5468], ["Si", 0.7199, 0.0071, 0.808], ["Si", 0.3665, 0.3243, 0.7571], ["Si", 0.2626, 0.1995, 0.5652], ["O", 0.1266, 0.1742, 0.553], ["Si", 0.7422, 0.379, 0.813], ["O", 0.7169, 0.7146, 0.5083], ["O", 0.4224, 0.4107, 0.4784], ["O", 0.6753, 0.9192, 0.7021], ["La", 0.684, 0.6433, 0.9047], ["O", 0.3464, 0.2109, 0.7279], ["O", 0.8526, 0.0362, 0.8068], ["Si", 0.6004, 0.6367, 0.505], ["O", 0.4697, 0.2899, 0.7913], ["O", 0.0584, 0.5945, 0.8446], ["Si", 0.3344, 0.6836, 0.9329], ["O", 0.7627, 0.2702, 0.785], ["O", 0.4813, 0.7342, 0.6205], ["O", 0.326, 0.6355, 0.6685], ["O", 0.4074, 0.3504, 0.9764], ["O", 0.4627, 0.9303, 0.4896], ["La", 0.1444, 0.8323, 0.561], ["O", 0.2719, 0.6095, 0.7878], ["O", 0.1516, 0.6165, 0.5506], ["O", 0.5886, 0.9209, 0.5947], ["O", 0.5355, 0.5642, 0.6707], ["O", 0.7028, 0.2466, 0.5044], ["O", 0.6256, 0.6745, 0.8352], ["Si", 0.6071, 0.4829, 0.6385], ["O", 0.2517, 0.3605, 0.778], ["La", 0.0552, 0.3315, 0.6193], ["O", 0.5947, 0.6019, 0.457], ["O", 0.8615, 0.8636, 0.9907], ["O", 0.8276, 0.5475, 0.7181], ["O", 0.2669, 0.297, 0.5988], ["La", 0.7578, 0.2191, 0.6273], ["O", 0.5115, 0.7643, 0.6971], ["Si", 0.825, 0.3023, 0.5189], ["O", 0.9051, 0.3167, 0.9738], ["O", 0.9637, 0.165, 0.6325], ["O", 0.8837, 0.6254, 0.793], ["La", 0.0564, 0.6419, 0.9168], ["Si", 0.6378, 0.7603, 0.7971], ["La", 0.8145, 0.5939, 0.5644], ["O", 0.9831, 0.5398, 0.5021], ["O", 0.264, 0.0971, 0.6674], ["O", 0.7662, 0.7858, 0.6076], ["La", 0.4478, 0.9151, 0.7335], ["O", 0.6497, 0.047, 0.8469], ["O", 0.9156, 0.3884, 0.6668], ["Si", 0.1466, 0.1317, 0.9245], ["Si", 0.2303, 0.1938, 0.7012], ["La", 0.1059, 0.4869, 0.7835], ["O", 0.099, 0.7174, 0.6161], ["O", 0.8566, 0.3616, 0.4726], ["La", 0.1185, 0.9131, 0.8641], ["O", 0.9179, 0.2008, 0.527], ["O", 0.1989, 0.2565, 0.9182], ["O", 0.5066, 0.4404, 0.6079], ["O", 0.3882, 0.8615, 0.5637], ["Si", 0.9306, 0.3467, 0.8643], ["La", 0.9685, 0.9902, 0.6583], ["O", 0.8415, 0.4335, 0.8399], ["O", 0.8612, 0.0437, 0.7216], ["La", 0.9574, 0.1878, 0.7814]]}, "definitions": "The barrier for holes is the channel's valence edge less the insulator's, and that for electrons is the insulator's conduction edge less the channel's. By our own rule, the glass's valence edge passes over one filled level for every 20 anions, which in oxides usually puts it 0.2 to 0.7 eV under the highest, and with nitrogen can put it further. Its conduction edge passes over up to as many empty levels that are spread over fewer than ten atoms.", "run_times": ["r²SCAN and HSE06 on the channel's crystal in our DFT code (8 atoms): 279 s on 16 vCPUs (AMD EPYC).", "melt, quench and vibrations of the glass with PET-MAD, 6 runs (112 atoms): 1,949 to 2,708 s each on 4 vCPUs (AMD EPYC).", "r²SCAN relaxation of the glass in our DFT code, 6 runs (112 atoms): 209 to 543 s each on 16 vCPUs (AMD EPYC).", "levels of the glass in our DFT code, once with HSE06 and twice with dielectric-dependent PBE0, 6 runs (112 atoms): 307 to 638 s each on 16 vCPUs (AMD EPYC).", "melt and quench of the insulator on the channel with PET-MAD, 10 runs (240 atoms): 573 to 1,141 s each on 16 vCPUs (AMD EPYC, Intel Xeon).", "r²SCAN relaxation of the stack in our DFT code, 10 runs (240 atoms): 208 to 1,021 s each on 16 vCPUs (AMD EPYC, Intel Xeon)."]}